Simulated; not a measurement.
{"formula": "YPt2B2", "space_group": "C2/c", "property": "relaxed structure and formation energy", "method": {"name": "r²SCAN", "program": "our DFT code", "known_error": "On alloys and other crystals with few anions or none in our tests, it missed measured formation enthalpies by 0.05 eV per atom and volumes by 1.5% on average. Its competing phases and elements may have used any of our builds. Put on one zero, their energies agreed within 0.13 meV per atom in nine of ten, but about one magnetic run in fifty ended in another state."}, "notes": ["A learned potential took the relaxation's first steps, and DFT finished it. No distortion of lower symmetry was looked for, except any that an order of spins or orbitals brings, so the crystal may be unstable against one.", "The values with spin–orbit coupling rest on a further run, with no atom moved. All the others leave it out. In our tests on six compounds, our DFT code and VASP differed by 0.01 eV per atom on average in the coupling's effect on the formation energy.", "The hull is built from a list of measured and predicted phases of these elements, in the same method. Most of those were relaxed by a learned potential and then loosely by DFT, which in a few left the potential's cell as it was.", "In our tests the cohesive energies of 22 transition metals missed by 0.4 eV per atom on average, and a compound carries its elements' errors in proportion.", "The states at the Fermi level are averaged over about 0.1 eV.", "The formation energy is relative to hcp Y (ferromagnetic in r²SCAN, unlike the real metal; the moments lower that metal by about 40 meV per Y atom), fcc Pt and α-rhombohedral B.", "Our list of phases has no other structure of this formula, so none was compared."], "values": {"formation_energy_eV_per_atom": -0.829, "energy_above_hull_meV_per_atom": 68, "cohesive_energy_eV_per_atom": 6.4, "band_gap_eV": 0.0, "states_at_fermi_level_per_eV_per_atom": 0.4, "unenhanced_sommerfeld_coefficient_mJ_per_K2_per_mol_of_atoms": 0.93, "density_g_per_cm3": 11.49, "volume_Å3_per_atom": 14.47, "magnetic_order": "none", "formation_energy_with_spin_orbit_eV_per_atom": -0.819, "band_gap_with_spin_orbit_eV": 0.0, "states_at_fermi_level_with_spin_orbit_per_eV_per_atom": 0.39, "dimensions_of_bonding": 3, "is_polar": false, "nearest_neighbours_Å": {"B–B": 1.83, "Pt–B": 2.12, "Y–B": 2.83}, "neighbours": {"Y": "6 B (2 at 2.83, 2 at 2.93 and 2 at 3.09 Å) and 8 Pt at 3.01 to 3.23 Å [2 more B at 3.49 Å]", "Pt": "4 B at 2.12 to 2.22 Å, 2 Pt at 2.70 and 2.85 Å and 4 Y at 3.01 to 3.23 Å", "B": "1 B at 1.83 Å, 4 Pt at 2.12 to 2.22 Å and 3 Y (1 at 2.83, 1 at 2.93 and 1 at 3.09 Å)"}, "shortest_distances_of_other_pairs_Å": {"Y–Y": 3.91}, "lowest_mixture_of_other_formulas": [{"formula": "YPtB4", "space_group": "I4/mmm", "share_of_atoms": 0.4, "formation_energy_eV_per_atom": -0.673, "structure_is_by_analogy": true}, {"formula": "YPt3B", "space_group": "P4mm", "share_of_atoms": 0.333, "formation_energy_eV_per_atom": -1.007, "structure_is_by_analogy": true}, {"formula": "YPt2B", "space_group": "P6_222", "share_of_atoms": 0.267, "formation_energy_eV_per_atom": -1.099, "structure_is_from": "the Materials Project"}], "energy_above_that_mixture_meV_per_atom": 68}, "structure": {"cell": {"a": 8.857, "b": 5.516, "c": 7.389, "beta": 126.69}, "sites": [["Y", "4e", 0, 0.1354, 0.25], ["Pt", "8f", 0.181, 0.346, 0.7962], ["B", "8f", 0.1015, 0.4238, 0.0218]], "relaxed_in": "r²SCAN", "before_relaxation": {"source": "a guess, made by putting other elements into another crystal's structure, and relaxing or resizing it with learned potentials", "space_group": "C2/c", "cell": {"a": 8.916, "b": 5.358, "c": 7.395, "beta": 125.91}, "sites": [["Y", "4e", 0, 0.1326, 0.25], ["Pt", "8f", 0.1829, 0.3523, 0.7939], ["B", "8f", 0.1, 0.4193, 0.0157]]}}, "notes_on_the_results": {"notes": ["The relaxed crystal is itself among the listed phases, one built by analogy with a form of YNi₂B₂.", "No lower state came from starting with parallel spins."]}, "run_times": {"relaxation_and_ground_state": ["The learned potential PET-MAD, first guess at the structure, which DFT may not use (10 atoms): 10 s on 4 vCPUs (AMD EPYC).", "Our DFT code, r²SCAN single point, 2 runs (10 atoms): 8 s (63 k-points, spin-polarised) and 10 s (216 k-points, light settings) on 4 vCPUs.", "Our DFT code, r²SCAN single point, 3 runs (10 atoms): from 6 s (216 k-points, spin-polarised, light settings) to 10 s (576 k-points) on 16 vCPUs (AMD EPYC), summing to 24 s.", "Our DFT code, r²SCAN relaxation (10 atoms, 245 k-points, 8 steps): 10 s on 16 vCPUs (AMD EPYC).", "Our DFT code, r²SCAN single point with band energies (10 atoms, 336 k-points, bands at 447 k-points): 14 s on 16 vCPUs (AMD EPYC).", "Our DFT code, r²SCAN single point with density of states (10 atoms, 135 k-points, 1,080-point k-mesh for the density of states): 11 s on 16 vCPUs (AMD EPYC).", "Our DFT code, r²SCAN+SOC single point with density of states (10 atoms, 135 k-points, 1,080-point k-mesh for the density of states): 29 s on 16 vCPUs (AMD EPYC).", "Together these used 25 vCPU-minutes."]}}